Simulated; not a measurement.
{"formula": "Fe5PdPt6", "space_group": "Cmmm", "property": "electric field gradients and quadrupole couplings", "method": {"name": "r²SCAN", "program": "our DFT code", "known_error": "These runs use our DFT code's usual PAW data, as the ground state did."}, "notes": ["The gradients are for atoms at rest. Vzz is the tensor's principal value of largest size. A coupling is the size of eQVzz/h, for the isotope's tabulated quadrupole moment Q (Stone, IAEA, INDC(NDS)-0833, 2021). A site's number counts its element's sites in the structure's order.", "Spin–orbit coupling is left out, which can move the gradients at and beside Pt. In our tests it moved some heavy elements' by next to nothing, and Bi's in Bi₂Se₃ by over half.", "The gradients are those of the magnetic state, whose order, uneven filling of the orbitals or slight distortion can give a site a gradient or an asymmetry that the structure's symmetry forbids. Where it makes a site's atoms differ, the largest is given. An NQR line leaves out the hyperfine field of that order, which would split it.", "The remaining notes are on the crystal's structure and ground state.", "r²SCAN can give a metal moments that are too large, or that the real one lacks, and can choose the wrong order."], "caution": "Some of these results are doubtful; see the notes after them.", "structure": {"cell": {"a": 3.882, "b": 11.727, "c": 7.477}, "sites": [["Fe", "2a", 0, 0, 0], ["Fe", "4i", 0, 0.3261, 0], ["Fe", "4j", 0, 0.339, 0.5], ["Pd", "2d", 0, 0, 0.5], ["Pt", "4l", 0, 0.5, 0.2354], ["Pt", "8n", 0, 0.168, 0.2518]], "relaxed_in": "r²SCAN", "starting_structure": "a calculated one from the Alexandria database"}, "values": {"sites": {"Fe1": {"Vzz_1e21_V_per_m2": 1.86, "asymmetry": 0.43}, "Fe2": {"Vzz_1e21_V_per_m2": 3.45, "asymmetry": 0.28}, "Fe3": {"Vzz_1e21_V_per_m2": 1.01, "asymmetry": 0.7}, "Pd": {"Vzz_1e21_V_per_m2": 3.16, "asymmetry": 0.89, "isotope": "105Pd", "quadrupole_coupling_size_MHz": 50.5, "highest_NQR_line_MHz": 13.6}, "Pt1": {"Vzz_1e21_V_per_m2": 6.71, "asymmetry": 0.73, "Vzz_axis": "along c"}, "Pt2": {"Vzz_1e21_V_per_m2": 7.3, "asymmetry": 0.53, "Vzz_axis": "at 54° to its shortest bond (to Fe)"}}}, "ground_state": {"method": "r²SCAN", "program": "our DFT code", "energy_above_hull_meV_per_atom": 0, "magnetic_order": "ferromagnetic"}, "notes_on_the_results": {"notes": ["By Löwdin's projections in our DFT code, Pt1's d orbitals hold 9.06 electrons, and dxy + dx²−y² − (dxz + dyz)/2 − dz² is −0.06, with z along the axis of Vzz; Pt2's d orbitals hold 9.06 electrons, and dxy + dx²−y² − (dxz + dyz)/2 − dz² is −0.05, with z along the axis of Vzz. These counts move charge from anions to cations, so they compare only between sites with like neighbours, and to about 0.03 electron. A positive imbalance makes Vzz more positive, but uneven p orbitals, which aren't counted, often outweigh it.", "The gradient at Pd, Pt1 and Pt2 is what is left of large parts that cancel. In our repeats of gradients over 0.3 × 10²¹ V/m² that passed our other checks, our DFT code's and VASP's sizes differed by over a quarter at 3 of 36 sites of Pd.", "At Fe1, Fe2, Fe3 and Pd, a coarser mesh of k-points may change the gradient by up to a quarter, or by 0.04 × 10²¹ V/m² where it is small.", "We haven't compared a gradient at Pt1 and Pt2 with measurement, so the known error doesn't cover it.", "Where the asymmetry is near 1, Vzz's sign and axis say little."]}, "run_times": {"this_property": ["Our DFT code, r²SCAN single point with electric field gradients (12 atoms, 1,080 k-points, spin-polarised): 2.2 min on 16 vCPUs (Intel Xeon).", "Our DFT code, r²SCAN single point with electric field gradients on a coarser k-mesh as a check (12 atoms, 540 k-points, spin-polarised): 39 s on 16 vCPUs (Intel Xeon).", "Our DFT code, r²SCAN single point (12 atoms, 540 k-points, spin-polarised): 69 s on 16 vCPUs (AMD EPYC).", "Together these used 65 vCPU-minutes."]}}